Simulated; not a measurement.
{"formula": "RbLaNb2O7", "space_group": "Imma", "property": "electric field gradients and quadrupole couplings", "method": {"name": "r²SCAN", "program": "dft", "known_error": "In our tests on 74 crystals, 83 quadrupole couplings of various elements lay typically 10% from the measured ones, and within 25% four times in five, though small ones can be far off."}, "notes": ["The gradients are for atoms at rest. Vzz is the tensor's principal value of largest size. A coupling is the size of eQVzz/h, for the isotope's tabulated quadrupole moment Q (Stone, IAEA, INDC(NDS)-0833, 2021). A site's number counts its element's sites in the structure's order.", "The remaining notes are on the crystal's structure and ground state.", "The gap in r²SCAN is typically 20 to 30% too narrow, by our tests."], "caution": "Some of these results are doubtful; see the notes after them.", "structure": {"cell": {"a": 5.481, "b": 22.207, "c": 5.519}, "sites": [["Rb", "4a", 0, 0, 0], ["La", "4e", 0, 0.25, 0.013], ["Nb", "8h", 0, 0.1468, 0.5045], ["O", "4e", 0, 0.25, 0.4395], ["O", "8g", 0.25, 0.1559, 0.25], ["O", "8g", 0.25, 0.6748, 0.25], ["O", "8h", 0, 0.068, 0.5495]], "relaxed_in": "r²SCAN", "starting_structure": "a calculated one from the Materials Project"}, "values": {"sites": {"Rb": {"Vzz_1e21_V_per_m2": 4.99, "asymmetry": 0.93, "isotope": "87Rb", "quadrupole_coupling_size_MHz": 16.1, "highest_NQR_line_MHz": 9.15}, "La": {"Vzz_1e21_V_per_m2": -10.2, "asymmetry": 0.83, "isotope": "139La", "quadrupole_coupling_size_MHz": 50.6, "highest_NQR_line_MHz": 10.0}, "Nb": {"Vzz_1e21_V_per_m2": -3.0, "asymmetry": 0.51, "Vzz_axis": "towards a neighbouring O", "isotope": "93Nb", "quadrupole_coupling_size_MHz": 23.2, "highest_NQR_line_MHz": 3.79}, "O1": {"Vzz_1e21_V_per_m2": -1.32, "asymmetry": 0.04, "isotope": "17O", "quadrupole_coupling_size_MHz": 0.82, "highest_NQR_line_MHz": 0.246}, "O2": {"Vzz_1e21_V_per_m2": -2.79, "asymmetry": 0.64, "isotope": "17O", "quadrupole_coupling_size_MHz": 1.73, "highest_NQR_line_MHz": 0.485}, "O3": {"Vzz_1e21_V_per_m2": -2.4, "asymmetry": 0.82, "isotope": "17O", "quadrupole_coupling_size_MHz": 1.49, "highest_NQR_line_MHz": 0.405}, "O4": {"Vzz_1e21_V_per_m2": -4.22, "asymmetry": 0.02, "isotope": "17O", "quadrupole_coupling_size_MHz": 2.61, "highest_NQR_line_MHz": 0.784}}}, "ground_state": {"method": "r²SCAN", "program": "dft", "energy_above_hull_meV_per_atom": 11, "magnetic_order": "none"}, "notes_on_the_results": {"notes": ["By Löwdin's projections, Nb's d orbitals hold 3.08 electrons, and dxy + dx²−y² − (dxz + dyz)/2 − dz² is −0.24, with z along the axis of Vzz. These counts move charge from anions to cations, so they compare only between sites with like neighbours, and to about 0.03 electron. A positive imbalance makes Vzz more positive, but uneven p orbitals, which aren't counted, often outweigh it.", "Where the asymmetry is near 1, Vzz's sign and axis say little."]}, "run_times": {"this_property": ["r²SCAN single point with electric field gradients (22 atoms, 147 k-points): 8 s on 16 vCPUs (AMD EPYC).", "r²SCAN single point (22 atoms, 147 k-points): 15 s on 16 vCPUs (AMD EPYC).", "Together these used 6.1 vCPU-minutes."]}}